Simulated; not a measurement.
{"formula": "Sc3Co8Ga", "space_group": "R3m", "property": "Bader charges", "method": {"name": "r²SCAN, with Bader's analysis of the density", "program": "our DFT code", "known_error": "In our tests on over 100 crystals, our DFT code's and VASP's mean charges of an element differed by 0.01 e in the median, and by about 0.3 e at most, in perchlorates, where our DFT code's match a calculation with all the electrons."}, "notes": ["Sites are numbered by element in the order of the structure's list, and are given only where an element's atoms differ by 0.05 e or more.", "A Bader charge is not an oxidation state: in a salt it's usually smaller, and in an alloy it also counts how the atoms share the space.", "Our own script averages the atoms' charges, and gives any maximum of the density on a bond between two like atoms of a non-metal or metalloid to those atoms.", "Electrons between the atoms, as in an electride, count as an atom's unless the density has a maximum there.", "The remaining notes are on the crystal's structure and ground state.", "r²SCAN puts the magnetic metals Cr, Fe and Co too low in energy beside many of their compounds, so one that has been made can seem unstable, most of all where that element is among its competing phases.", "r²SCAN can give a metal moments that are too large, or that the real one lacks, and can choose the wrong order."], "structure": {"cell": {"a": 4.853, "c": 23.635}, "sites": [["Sc", "3a", 0, 0, 0], ["Sc", "3a", 0, 0, 0.1281], ["Sc", "3a", 0, 0, 0.5081], ["Co", "3a", 0, 0, 0.3145], ["Co", "3a", 0, 0, 0.8155], ["Co", "9b", 0.1642, 0.8358, 0.8998], ["Co", "9b", 0.1671, 0.8329, 0.3976], ["Ga", "3a", 0, 0, 0.6307]], "relaxed_in": "r²SCAN", "starting_structure": "a calculated one from the Alexandria database"}, "values": {"mean_charges_e": {"Sc": 1.5, "Co": -0.55, "Ga": -0.09}, "charges_of_unlike_sites_e": {"Co1": -0.39, "Co2": -0.69, "Co3": -0.52, "Co4": -0.59}, "mean_basin_volumes_Å3": {"Sc": 10.5, "Co": 14.2, "Ga": 15.7}}, "ground_state": {"method": "r²SCAN", "program": "our DFT code", "energy_above_hull_meV_per_atom": 29, "magnetic_order": "ferromagnetic"}, "run_times": {"this_property": ["Our DFT code, r²SCAN single point with Bader charges (12 atoms, 784 k-points, spin-polarised): 73 s on 16 vCPUs (AMD EPYC)."]}}